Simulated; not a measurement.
{"formula": "Ba2Pd3PtIn4", "space_group": "P-4m2", "property": "optical response and colour of a metal", "method": {"name": "r²SCAN", "program": "dft", "known_error": "In our tests on 21 metals, its reflectance near 633 nm missed the measured one by 4 percentage points in the median, but by 19 to 28 in copper, TiN and AuAl₂, and in an earlier test by 38 in VN."}, "notes": ["The spectrum is that of independent particles, without local fields or spin–orbit coupling. The free electrons' damping isn't calculated, but taken as 0.1 eV. The transitions between bands are smeared by 0.1 eV, and their lifetimes, which would smooth peaks and dips, are left out.", "A reflectance is a flat surface's at normal incidence, and the colour is that of its mirror reflection in daylight. They and ε are means over polarisations. The film is free-standing and has that mean ε, and the sunlight is AM1.5G. The sphere is far smaller than the wavelength, and a value for a range is a mean over photon energy.", "The lowest plasmon is taken as the first energy at which ε₁ rises through zero with an ε₂ under 2, or under 5 if that zero is sharp. The strongest peak of energy loss can lie far higher. Over 8 eV ε₁ often grazes zero, so the plasmon can be many eV wide, and another zero could have counted. Its energy hasn't been tested against measurement."], "values": {"unscreened_plasma_energy_of_free_electrons_eV": 4.21, "least_unscreened_plasma_energy_over_polarisations_eV": 2.93, "polarisation_of_plasmon_and_onset": "across c", "lowest_plasmon_eV": 10.19, "interband_onset_eV": null, "reflectance_percent": {"450 nm": 42, "550 nm": 67, "633 nm": 67, "650 nm": 67}, "permittivity_at_633_nm": {"ε1": -11, "ε2": 13}, "interband_ε2": {"0.5 eV": 68, "0.75 eV": 41, "1 eV": 36, "1.25 eV": 28, "1.5 eV": 22, "2 eV": 12, "3 eV": 6.6, "5 eV": 4.7}, "plasmonic_quality_−ε1/ε2_at_633_nm": 0.81, "colour_CIELAB": {"L*": 85, "a*": -5, "b*": 20, "C*": 20}, "sunlight_absorbed_by_an_opaque_piece_percent": 34, "daylight_through_a_10_nm_film_percent": 40, "width_of_hyperbolic_range_eV": 0.0, "absorption_of_a_small_sphere_in_water_um2_per_um3": {"400 to 700 nm": 32, "700 to 1350 nm": 4.8}, "mean_interband_ε2_from_800_to_2500_nm": 36}, "structure": {"cell": {"a": 4.837, "c": 10.565}, "sites": [["Ba", "2g", 0, 0.5, 0.2352], ["Pd", "1a", 0, 0, 0], ["Pd", "2g", 0, 0.5, 0.6242], ["Pt", "1b", 0.5, 0.5, 0], ["In", "1c", 0.5, 0.5, 0.5], ["In", "1d", 0, 0, 0.5], ["In", "2g", 0, 0.5, 0.8823]], "relaxed_in": "r²SCAN", "starting_structure": "a calculated one from the Alexandria database"}, "ground_state": {"method": "r²SCAN", "program": "dft", "energy_above_hull_meV_per_atom": 31, "magnetic_order": "none"}, "notes_on_the_results": {"notes": ["The free electrons' plasma energy is 4.21 eV (4.7 across c and 2.9 along c). The plasmon is given for light polarised across c, where the crystal conducts best. That polarisation's ε₁ first rises through zero at 5.75 eV, but with an ε₂ of 3.9 that is too damped to count as a plasmon. With such a loss a zero counts only if its width is under a fifth of its energy, and this one's width is more than that energy. The lowest zero that is sharp, or has little loss, is the plasmon at 10.19 eV.", "For light polarised across c, the ε₂ of the transitions between bands is already over 1 at 0.3 eV, the lowest energy that is looked at, so no onset is given. A clear window, in which it stays under 1 just above the plasmon, is looked for only where the plasmon lies under 5 eV.", "Between 0.5 and 5 eV, a small sphere of it in water absorbs with its most prominent peak at 2.63 eV, where its cross-section for each volume is 51 μm² per μm³ and ε is −2.0 + 4.8i for the polarisation that absorbs most. By 5 eV that cross-section has risen further, to 76. The sphere's plasmon needs ε₁ near −3.5 and a small ε₂.", "From 2.99 eV to 4.86 eV, ε₁ is negative for one polarisation and positive for another, and that is the widest of several such stretches. But to count as hyperbolic it has to be larger in size than ε₂ in both, and no such range is 0.05 eV wide. Within that stretch it comes nearest at 3.32 eV, where ε is −2.3 + 6.2i across c and 0.94 + 6.2i along c."]}, "run_times": {"this_property": ["r²SCAN single point with independent-particle optics (10 atoms, 256 k-points, 128-point k-mesh for the optics, 175 bands, k·p interpolation between the k-points): 2.6 min on 4 vCPUs (AMD EPYC)."]}}